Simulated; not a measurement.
{"formula": "ScInMo2O8", "space_group": "P-3m1", "property": "band gap", "method": {"name": "HSE06, without phonons or spin–orbit coupling, but for the values that name the coupling", "program": "dft", "known_error": "In our tests on 25 oxides of early transition metals to which it gave 2 to 4 eV, HSE06 missed the measured gap, mostly an edge of absorption, by 0.4 eV on average, and was usually too wide."}, "structure": {"cell": {"a": 5.82, "c": 7.285}, "sites": [["Sc", "1a", 0, 0, 0], ["In", "1b", 0, 0, 0.5], ["Mo", "2d", "1/3", "2/3", 0.2497], ["O", "2d", "1/3", "2/3", 0.4859], ["O", "6i", 0.1655, 0.8345, 0.1725]], "relaxed_in": "r²SCAN+U (U = 2.7 eV on Mo)", "starting_structure": "a calculated one from the Open Quantum Materials Database"}, "values": {"band_gap_eV": 3.73, "gap_type": "indirect, but nearly direct", "valence_top_at": "A", "conduction_bottom_at": "Γ", "least_direct_gap_eV": 3.75, "least_direct_gap_at": "A", "band_gap_with_spin_orbit_eV": 3.71}, "ground_state": {"method": "r²SCAN+U", "program": "dft", "energy_above_hull_meV_per_atom": 150, "band_gap_eV": 3.03, "magnetic_order": "none"}, "notes_on_the_results": {"notes": ["The gap with spin–orbit coupling is HSE06's, less the 0.02 eV that the coupling takes from the gap in r²SCAN on this structure."]}, "run_times": {"this_property": ["HSE06 single point with band energies (12 atoms, 36 k-points, bands at 3 k-points): 16 s on 16 vCPUs (AMD EPYC).", "r²SCAN single point, 2 runs (12 atoms): 8 s (4×4×4 k-mesh) and 11 s (240 k-points) on 4 vCPUs (AMD EPYC).", "r²SCAN single point with band energies, 2 runs (12 atoms, 4×4×4 k-mesh): 9 s (bands at 39 k-points) and 9 s (bands at 7 k-points) on 4 vCPUs (AMD EPYC).", "r²SCAN+SOC single point with band energies (12 atoms, 4×4×4 k-mesh, with a search for the band edges over many further k-points): 7 s on 16 vCPUs (AMD EPYC).", "Together these used 8.6 vCPU-minutes.", "Of these, the runs added for a hybrid functional (methods run: HSE06) used 4.3 vCPU-minutes.", "Of these, the runs added for a study of the band edges with spin–orbit coupling (methods run: r²SCAN, r²SCAN+SOC) used 4.3 vCPU-minutes.", "A calculation may also rest on runs that weren't added for it."]}}